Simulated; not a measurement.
{"formula": "Mg3TeO6", "space_group": "R3", "property": "point defect", "of": {"defect": "interstitial Te"}, "method": {"name": "r²SCAN supercell at one k-point, searched from several starting structures in PBEsol, relaxed in VASP, given its energies by single points in our DFT code, corrected for its size, and set against HSE06's band edges", "program": "VASP 6.6.1 for the supercells' structures, with our DFT code for their energies, our DFT code for the band edges and the permittivity, and pydefect 0.10.1 for the correction", "known_error": "This sort of defect wasn't checked systematically, but donors' levels deeper than 0.1 eV were 0.4 eV from measured ones on average, and anion vacancies' 0.6 eV; formation energies were 0.5 eV off for Schottky and Frenkel pairs, nearly all in halides, and a like calculation of neutral oxygen vacancies was 0.8 eV off. All those tests but the oxygen vacancies' had VASP's energies for the supercells, and not our DFT code's. The cells weren't relaxed again in our DFT code, which would usually change the energies only slightly. A capture's relaxation and emission peak are more sensitive to that."}, "notes": ["Charges from +6 to +2 were calculated, in a supercell of 80 atoms whose images lie 10.3 Å apart. There, at one mean-value k-point, away from Γ, VASP relaxed 19 defect structures with PBEsol, and then, with r²SCAN, the best at each charge that the defect held. A relaxation stops, often at its first step in the second functional, once it is predicted to gain under 4 meV more in the first or 8 meV in the second, and that gain is counted. One that runs out of steps may have up to 50 meV left. The size correction (after Kumagai and Oba) uses a static permittivity of 8.3 to 10.4 by axis.", "The remaining notes are on the crystal's structure and ground state.", "The gap in r²SCAN is typically 20 to 30% too narrow, by our tests."], "caution": "Some of these results are doubtful; see the notes after them.", "structure": {"cell": {"a": 5.146, "c": 13.839}, "sites": [["Mg", "3a", 0, 0, 0], ["Mg", "3a", 0, 0, 0.2104], ["Mg", "3a", 0, 0, 0.4938], ["Te", "3a", 0, 0, 0.6991], ["O", "9b", 0.0352, 0.6983, 0.7698], ["O", "9b", 0.0451, 0.372, 0.2761]], "relaxed_in": "r²SCAN", "starting_structure": "a calculated one from the Open Quantum Materials Database"}, "values": {"host_band_gap_eV": 5.04, "stable_charges": [4, 3, 2, 1], "further_charges_may_be_stable": true, "transition_levels": [{"charges": "+4/+3", "above_valence_band_eV": 2.43, "below_conduction_band_eV": 2.6}, {"charges": "+3/+2", "above_valence_band_eV": 3.44, "below_conduction_band_eV": 1.6}, {"charges": "+2/+1", "above_valence_band_eV": null, "below_conduction_band_eV": null}], "formation_energy_with_fermi_level_at_valence_band_top_eV": {"+4": -4.84, "+3": -2.41, "+2": 1.03, "+1": null}, "formation_energy_with_fermi_level_in_mid_gap_eV": 5.15, "growth_for_these_energies": {"favours_the_defect": "most", "chemical_potentials_from_elements_at_0_K_eV": {"Te": 0.0}, "in_equilibrium_with": ["elemental Te"]}, "opposite_growth": {"chemical_potentials_from_elements_at_0_K_eV": {"Te": -2.12}, "in_equilibrium_with": ["O₂ gas at 1000 K and 1 bar", "solid MgO from the Materials Project"], "adds_to_formation_energy_eV": 2.12}, "unpaired_electrons": {"+4": 0, "+3": 1, "+2": 0}, "capture_of_a_carrier": {"charge_before": 4, "captures": "electron", "zero_phonon_line_eV": 2.6, "relaxation_energy_eV": null, "mean_phonon_energy_meV": null, "huang_rhys_factor": null, "classical_barrier_to_nonradiative_capture_eV": null, "emission_peak_if_radiative_eV": null, "emission_width_at_300_K_eV": null}}, "ground_state": {"method": "r²SCAN", "program": "our DFT code", "energy_above_hull_meV_per_atom": 10, "magnetic_order": "none"}, "notes_on_the_results": {"notes": ["Aligned by the mean electrostatic potential, HSE06's valence-band top lies 0.87 eV below r²SCAN's, and its conduction-band bottom 0.28 eV above r²SCAN's, whose gap is 3.89 eV with the supercell's settings. These values leave out spin–orbit coupling, which hardly changes the ground state's gap. Unless it is said below, a deep level stays put while those edges move, so its depth changes by that edge's shift.", "The formation energies and levels are from single points in our DFT code with r²SCAN, at the same k-point, on the structures that VASP relaxed: the perfect cell's and the defect's at charges of +6, +5, +4, +3 and +2. The elements' energies are our DFT code's too, as the chemical potentials are. The structures, the spins, the orbitals that decide which states count, the band masses and the relaxation that follows a capture are VASP's. So are r²SCAN's own gap and band edges above, and the energy by which the perfect crystal traps a carrier, which therefore compares only roughly with the energies here.", "The level (+2/+1) isn't settled: at a charge of +1, its electron might trap itself in so polar a crystal, and no distortion that would trap it was calculated. It isn't known whether the defect can turn negative.", "At a charge of +4, it has 6 O at 2.05 to 2.34 Å, and one Mg atom has moved 3.1 Å away from it. At a charge of +3, with one unpaired electron and 85% of the atoms' spin on one Te and five O, it has 6 O at 1.98 to 2.40 Å, and one Mg atom has moved 3.1 Å away from it. At a charge of +2, it has 6 O at 2.01 to 2.39 Å, and one Te atom has moved 0.7 Å away from it. At a charge of +6, it has 6 O at 1.90 to 2.03 Å, and one Mg atom has moved 3.1 Å away from it.", "At a charge of +4 the defect can capture an electron from the conduction-band bottom, which frees 2.60 eV. The energy that the atoms then give to phonons is uncertain, since before they move the captured carrier may lie partly in a band, so it isn't given, and nor is what follows from it. Any error in HSE06's gap passes into these energies. The electron is taken from its band's edge, though by this method it first traps itself in this crystal, by 0.63 eV, which would lower the zero-phonon line by as much.", "At a charge of +6 the correction for the cell's size is 9.9 eV. It takes the charge as a point, and hasn't been tested here at so high a charge, so what rests on that state is less sure than usual.", "These further numbers aren't settled. With a calculated band mass of 0.47 free-electron masses, a hydrogen-like model would bind the electron at a charge of +1 by roughly 0.32 eV, though it doesn't hold for so tight an orbit.", "At a charge of +6, but for the move of the valence-band top to HSE06's, holes are bound hardly more deeply than in the perfect crystal, if at all, and may lie on the host. So that charge isn't counted. Whether a charge more positive than +4 is stable isn't known, since that turns on an energy that this method can't give. Whether a charge more negative than +1 is stable isn't known, since that turns on an energy that this method can't give.", "These numbers aren't settled, and are only for information. With the Fermi level at the valence-band top, the formation energy came out at −5.34 eV at a charge of +6, −5.01 eV at +5, 5.82 eV or less at +1 and 10.77 eV or less at 0. A bound isn't a run's energy, but that of the next charge with a weakly bound carrier added. Counted from the valence-band top, the runs put the level (+6/+4) at 0.25 eV.", "O₂ is taken as no richer than at 1000 K and 1 bar, and all else is at 0 K. With the Fermi level less than 1.21 eV above the valence-band top its energy is below zero, so it would form until it had pushed the Fermi level back.", "The size correction reaches 5.0 eV, so the energy at a charge of +4, +3 and +2 is less sure. Each charge's spin was chosen at a k-point that splits degenerate levels, and in PBEsol unless another came close there, so a higher one may be the true one. Only its likeliest places were calculated, so a lower one may have been missed. At a charge of +4, +3 and +6 it has pushed one Mg so far that it may have taken that atom's site, and left that atom as the interstitial. The two may then cost less apart. Only the nearest neighbours are listed, so longer bonds may be left out. HSE06 often makes so wide a gap too narrow, by a few tenths of an eV or, in the widest, by over 2 eV, so levels may lie further from one edge or both than is given, and one just inside the true gap may be missed. The edges' error also passes into the formation energies of charged states, and of those with a shallow or localised carrier.", "The remaining notes are on the crystal's structure and ground state.", "The crystal lies 10 meV per atom above another structure of this formula, one from the Materials Project in space group R-3."]}, "run_times": {"this_property": ["Our DFT code, r²SCAN single point (10 atoms, 98 k-points): 8 s on 4 vCPUs (Intel Xeon).", "Our DFT code, HSE06 single point with band energies (10 atoms, 4×4×4 k-mesh, bands at 2 k-points): 26 s on 16 vCPUs (Intel Xeon).", "Our DFT code, r²SCAN single point with band energies (10 atoms, 6×6×6 k-mesh, bands at 4 k-points): 10 s on 4 vCPUs (Intel Xeon).", "Our DFT code, r²SCAN DFPT Γ-point phonons, permittivity and Born charges with their ground state (10 atoms, 98 k-points, further k-points of its own for the field's response): 26 s on 16 vCPUs (Intel Xeon).", "pydefect, finite-size charge corrections, 29 runs: 2 to 4 s each on 4 vCPUs, summing to 68 s.", "Our DFT code, r²SCAN single point, 6 runs (1 k-point): from 22 s (80 atoms) to 85 s (81 atoms, spin-polarised, charged cell) on 4 vCPUs (Intel Xeon), summing to 5.4 min.", "Its runs, timed or not, include those on the perfect crystal, and any on an element, but not those behind its hull of competing phases."]}}